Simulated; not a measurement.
{"formula": "Ti2CoIrSb2", "space_group": "Pm", "property": "Bader charges", "method": {"name": "r²SCAN, with Bader's analysis of the density", "program": "our DFT code", "known_error": "In our tests on over 100 crystals, our DFT code's and VASP's mean charges of an element differed by 0.01 e in the median, and by about 0.3 e at most, in perchlorates, where our DFT code's match a calculation with all the electrons."}, "notes": ["Sites are numbered by element in the order of the structure's list, and are given only where an element's atoms differ by 0.05 e or more.", "A Bader charge is not an oxidation state: in a salt it's usually smaller, and in an alloy it also counts how the atoms share the space.", "Our own script averages the atoms' charges, and gives any maximum of the density on a bond between two like atoms of a non-metal or metalloid to those atoms.", "The values leave out spin–orbit coupling.", "The remaining notes are on the crystal's structure and ground state.", "r²SCAN puts the magnetic metals Cr, Fe and Co too low in energy beside many of their compounds, so one that has been made can seem unstable, most of all where that element is among its competing phases.", "With spin–orbit coupling a gap in r²SCAN is usually too narrow, so it needn't be nearer the real one than the gap without."], "caution": "The crystal's structure or ground state is in some doubt; see the notes after the results.", "structure": {"cell": {"a": 7.362, "b": 4.239, "c": 14.079, "beta": 99.83}, "sites": [["Ti", "1a", 0, 0, 0], ["Ti", "1a", 0.2434, 0, 0.7494], ["Ti", "1a", 0.4914, 0, 0.4901], ["Ti", "1a", 0.752, 0, 0.2499], ["Ti", "1b", 0.2427, 0.5, 0.2498], ["Ti", "1b", 0.4898, 0.5, 0.9979], ["Ti", "1b", 0.7448, 0.5, 0.7473], ["Ti", "1b", 0.9942, 0.5, 0.4899], ["Co", "1a", 0.0596, 0, 0.1874], ["Co", "1a", 0.3051, 0, 0.9364], ["Co", "1a", 0.8085, 0, 0.4307], ["Co", "1b", 0.3053, 0.5, 0.43], ["Ir", "1a", 0.5551, 0, 0.6821], ["Ir", "1b", 0.0566, 0.5, 0.6831], ["Ir", "1b", 0.5583, 0.5, 0.1859], ["Ir", "1b", 0.8083, 0.5, 0.9368], ["Sb", "1a", 0.1207, 0, 0.3709], ["Sb", "1a", 0.359, 0, 0.1204], ["Sb", "1a", 0.6081, 0, 0.8741], ["Sb", "1a", 0.8662, 0, 0.6122], ["Sb", "1b", 0.1301, 0.5, 0.8758], ["Sb", "1b", 0.3655, 0.5, 0.612], ["Sb", "1b", 0.6223, 0.5, 0.3766], ["Sb", "1b", 0.8832, 0.5, 0.128]], "relaxed_in": "r²SCAN", "starting_structure": "a calculated one from the Open Quantum Materials Database"}, "values": {"mean_charges_e": {"Ti": 1.45, "Co": -0.92, "Ir": -1.68, "Sb": -0.15}, "charges_of_unlike_sites_e": {"Ti1": 1.45, "Ti2": 1.48, "Ti3": 1.41, "Ti4": 1.45, "Ti5": 1.41, "Ti6": 1.44, "Ti7": 1.51, "Ti8": 1.41, "Sb1": -0.48, "Sb2": -0.14, "Sb3": 0.01, "Sb4": 0.04, "Sb5": -0.16, "Sb6": 0.04, "Sb7": -0.32, "Sb8": -0.15}, "mean_basin_volumes_Å3": {"Ti": 10.8, "Co": 15.9, "Ir": 24.1, "Sb": 23.4}}, "ground_state": {"method": "r²SCAN", "program": "our DFT code", "energy_above_hull_meV_per_atom": 19, "magnetic_order": "none"}, "notes_on_the_results": {"notes": ["The remaining notes are on the crystal's structure and ground state.", "The ground state's band edges weren't searched for again with spin–orbit coupling, so its gap with that may be too wide.", "Without spin–orbit coupling, a narrow gap in r²SCAN of a compound of Sb, Te, Hg or Tl can be too wide as well as too narrow."]}, "run_times": {"this_property": ["Our DFT code, r²SCAN single point with Bader charges (24 atoms, 100 k-points): 70 s on 16 vCPUs (AMD EPYC)."]}}